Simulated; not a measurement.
{"formula": "Rh2SnP", "space_group": "Pmmn", "property": "orbital make-up of the electronic states", "method": {"name": "r²SCAN, with Löwdin's projections of the states", "program": "our DFT code", "known_error": "In our tests on 61 crystals, our DFT code and VASP agreed within 0.05 eV on a centre and 1 point on a share nine times in ten, but another choice of orbitals often changes a share by 10 to 60% of itself, and typically moves a centre by 0.1 eV, or by 0.3 for an early metal's d and 0.7 for a metal's p."}, "notes": ["Our DFT code projects the states on free atoms' orbitals, made orthogonal by Löwdin's method, and our own script averages over energy, so counts and shares are approximate.", "A shell's centre is the mean energy of the middle 80% of its filled states, over all its element's atoms, and its marks are the means around their 10% and 90% points. Its count includes its share of the bonds, so a formally empty shell has one too.", "Energies are from the Fermi level, and states are counted down to −12 eV, or −17 for Sn 5s, Sn 5p and P 3p. A shell may have gaps between its marks, so its centre is a mean and needn't be a level. Weight in a distant band can pull a mark far out, and the centre too.", "Densities of states are of both spins, and are converged to about 5%, except beside narrow peaks and in dips. Those at the Fermi level are averaged over about 0.1 eV, so beside a steep edge they take in its tail.", "The rest of the states lies in shells that aren't named, such as most elements' outer s, or in no orbital, as between the atoms. Most metals' empty p shells aren't projected on, so their neighbours' counts and shares take in part of that weight.", "These states are calculated without spin–orbit coupling, which would split Sn 5p."], "structure": {"origin_choice": 2, "cell": {"a": 3.681, "b": 5.593, "c": 6.374}, "sites": [["Rh", "4e", 0.25, 0.0054, 0.19], ["Sn", "2a", 0.25, 0.25, 0.5741], ["P", "2b", 0.25, 0.75, 0.9025]], "relaxed_in": "r²SCAN", "starting_structure": "a calculated one from the Open Quantum Materials Database"}, "values": {"filled_shells": {"Rh 4d": {"electrons_per_atom": 8.2, "centre_eV": -3.43, "lower_mark_eV": -6.1, "upper_mark_eV": -1.5}, "Sn 5s": {"electrons_per_atom": 1.4, "centre_eV": -7.98, "lower_mark_eV": -9.7, "upper_mark_eV": -3.7}, "Sn 5p": {"electrons_per_atom": 2.5, "centre_eV": -3.71, "lower_mark_eV": -7.6, "upper_mark_eV": -1.1}, "P 3p": {"electrons_per_atom": 3.3, "centre_eV": -5.63, "lower_mark_eV": -7.2, "upper_mark_eV": -2.0}}, "states_at_the_fermi_level_per_eV_per_atom": 0.43, "mean_states_per_eV_per_atom_in_ranges_from_the_fermi_level": {"−1.5 to 0 eV": 0.38, "−0.3 to 0 eV": 0.37, "0 to 0.3 eV": 0.43, "0 to 1.5 eV": 0.47}, "shares_at_the_fermi_level_percent": {"Rh 4d": 55, "P 3p": 21, "Sn 5p": 15, "Sn 5s": 4, "the rest": 6}, "states_at_the_fermi_level_per_eV_per_atom_of_its_element": {"Rh 4d": 0.47, "Sn 5s": 0.077, "Sn 5p": 0.25, "P 3p": 0.35}}, "ground_state": {"method": "r²SCAN", "program": "our DFT code", "energy_above_hull_meV_per_atom": 29, "magnetic_order": "none"}, "notes_on_the_results": {"notes": ["Within 1.5 eV of the Fermi level the density of states, per eV and atom and averaged over about 0.1 eV, is highest (0.61) at the lower end of that range. Within 1.5 eV of the Fermi level it is lowest (0.31) at −0.50 eV.", "The remaining notes are on the crystal's structure and ground state.", "The crystal lies 29 meV per atom above another structure of this formula, one from Alexandria in space group P2_1/c."]}, "run_times": {"this_property": ["Our DFT code, r²SCAN single point with density of states (8 atoms, 420 k-points, 2,376-point k-mesh for the density of states): 30 s on 16 vCPUs (Intel Xeon)."]}}